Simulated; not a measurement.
{"formula": "BaLaCuTeSeS", "space_group": "Pnma", "property": "electric field gradients and quadrupole couplings", "method": {"name": "r²SCAN+rVV10", "program": "dft", "known_error": "In our tests on 74 crystals, 83 quadrupole couplings of various elements lay typically 10% from the measured ones, and within 25% four times in five, though small ones can be far off."}, "notes": ["The gradients are for atoms at rest. Vzz is the tensor's principal value of largest size. A coupling is the size of eQVzz/h, for the isotope's tabulated quadrupole moment Q (Stone, IAEA, INDC(NDS)-0833, 2021).", "Spin–orbit coupling is left out, which can move the gradients at and beside Te. In our tests it moved some heavy elements' by next to nothing, and Bi's in Bi₂Se₃ by over half.", "The remaining notes are on the crystal's structure and ground state.", "r²SCAN+rVV10 puts Cu's and Ag's filled d levels too high, so such a compound's gap is typically 0.6 to 1.1 eV too narrow, and can close."], "caution": "The crystal's structure or ground state is in some doubt; see the notes after the results.", "structure": {"cell": {"a": 11.739, "b": 4.419, "c": 12.451}, "sites": [["Ba", "4c", 0.208, 0.25, 0.0163], ["La", "4c", 0.0135, 0.25, 0.6866], ["Cu", "4c", 0.2452, 0.25, 0.2874], ["Te", "4c", 0.4494, 0.25, 0.3663], ["Se", "4c", 0.1028, 0.25, 0.4359], ["S", "4c", 0.2715, 0.25, 0.706]], "relaxed_in": "r²SCAN+rVV10", "starting_structure": "a calculated one from the Open Quantum Materials Database"}, "values": {"sites": {"Ba": {"Vzz_1e21_V_per_m2": 3.95, "asymmetry": 0.69, "isotope": "137Ba", "quadrupole_coupling_size_MHz": 22.5, "highest_NQR_line_MHz": 12.1}, "La": {"Vzz_1e21_V_per_m2": 6.14, "asymmetry": 0.68, "isotope": "139La", "quadrupole_coupling_size_MHz": 30.6, "highest_NQR_line_MHz": 6.23}, "Cu": {"Vzz_1e21_V_per_m2": 2.69, "asymmetry": 0.51, "Vzz_axis": "along c", "isotope": "63Cu", "quadrupole_coupling_size_MHz": 14.3, "highest_NQR_line_MHz": 7.47}, "Te": {"Vzz_1e21_V_per_m2": 7.97, "asymmetry": 0.55}, "Se": {"Vzz_1e21_V_per_m2": 7.25, "asymmetry": 0.43}, "S": {"Vzz_1e21_V_per_m2": 6.35, "asymmetry": 0.25, "isotope": "33S", "quadrupole_coupling_size_MHz": 10.7, "highest_NQR_line_MHz": 5.38}}}, "ground_state": {"method": "r²SCAN+rVV10", "program": "dft", "energy_above_hull_meV_per_atom": 70, "magnetic_order": "none"}, "notes_on_the_results": {"notes": ["By Löwdin's projections, Cu's d orbitals hold 9.80 electrons, and dxy + dx²−y² − (dxz + dyz)/2 − dz² is +0.01, with z along the axis of Vzz. These counts move charge from anions to cations, so they compare only between sites with like neighbours, and to about 0.03 electron. A positive imbalance makes Vzz more positive, but uneven p orbitals, which aren't counted, often outweigh it.", "The remaining notes are on the crystal's structure and ground state.", "Started from a learned potential's guess instead, DFT relaxes the crystal into another form, with space group Pnma and 27.81 Å³ per atom, which is 42 meV per atom lower, and which the energy above the hull doesn't count."]}, "run_times": {"this_property": ["r²SCAN+rVV10 single point with electric field gradients (24 atoms, 72 k-points): 18 s on 16 vCPUs (AMD EPYC).", "r²SCAN+rVV10 single point (24 atoms, 72 k-points): 49 s on 16 vCPUs (Intel Xeon).", "Together these used 18 vCPU-minutes."]}}